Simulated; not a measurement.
{"formula": "CsKMn2Cl6", "space_group": "C2/c", "property": "magnetic ground state among collinear orders", "method": {"name": "r²SCAN+U+rVV10 (U = 1.7 eV on Mn)", "program": "dft", "known_error": "On oxides and halides with a U in our tests, it told rightly whether a magnet has a net moment or is an antiferromagnet in 158 of 184, missed measured ordered moments by 0.3 μB on average, and gave an order to 10 of 11 that really have none. Its competing phases and elements may have used any of our builds. Put on one zero, their energies agreed within 0.13 meV per atom in nine of ten, but about one magnetic run in fifty ended in another state."}, "notes": ["The moments are spins alone, and a site's is that within a sphere whose radius is about 0.4 of its atom's shortest bond.", "A label such as Cl1 counts that element's sites, in the structure's order.", "In our tests on five chlorides and bromides, the gap in r²SCAN with a U was up to 1.5 eV too narrow."], "caution": "Some of these results are doubtful; see the notes after them.", "structure": {"cell": {"a": 14.17, "b": 12.64, "c": 7.331, "beta": 103.79}, "sites": [["Cs", "4e", 0, 0.1844, 0.25], ["K", "4e", 0, 0.6042, 0.25], ["Mn", "8f", 0.2185, 0.092, 0.7577], ["Cl", "8f", 0.1132, 0.4148, 0.1573], ["Cl", "8f", 0.1417, 0.0284, 0.0027], ["Cl", "8f", 0.1617, 0.2612, 0.6684]], "relaxed_in": "r²SCAN+U+rVV10 (U = 1.7 eV on Mn)", "starting_structure": "a calculated one from the Alexandria database"}, "values": {"magnetic_order": "antiferromagnetic", "kind_of_order_is_decided_in_this_method": true, "net_moment_μB_per_formula_unit": 0.0, "site_moments_μB": {"Mn": [4.3, -4.3], "Cl1": [0.03, -0.03], "Cl3": [0.04, -0.04]}, "list_of_orders": [{"order": "spins opposed in all of the Mn–Mn pairs at 4.34 Å, all at 5.28 Å and all at 6.17 Å", "energy_meV_per_magnetic_atom": -14.7}, {"order": "the ground state's order (spins opposed in all of the Mn–Mn pairs at 4.34 Å, all at 5.28 Å and none at 6.17 Å)", "energy_meV_per_magnetic_atom": -14.7}, {"order": "spins opposed in all of the Mn–Mn pairs at 4.34 Å, none at 5.28 Å and all at 6.17 Å", "energy_meV_per_magnetic_atom": -14.7}, {"order": "spins opposed in all of the Mn–Mn pairs at 4.34 Å, none at 5.28 Å and none at 6.17 Å", "energy_meV_per_magnetic_atom": -14.6}, {"order": "parallel spins", "energy_meV_per_magnetic_atom": 0}]}, "ground_state": {"method": "r²SCAN+U+rVV10", "program": "dft", "energy_above_hull_meV_per_atom": 98}, "notes_on_the_results": {"notes": ["By their coarse meshes of k-points, the list's energies can be several meV off.", "Spins are opposed in all of the Mn–Mn pairs at 4.34 Å and in all at 5.28 Å. The spins form alternating (001) layers, 3.6 Å apart.", "This is the lowest state found from ten collinear starts. The list's distances and energies, per Mn, are from rougher runs with fewer k-points, on the structure relaxed from parallel spins. With the full k-points, and relaxed only where that promised a gain, this state lies 14.7 meV per Mn below parallel spins. Relaxing this order promised next to no gain, so its structure is the one to which the parallel start relaxed. The list leaves out further states, from −7.4 up."]}}